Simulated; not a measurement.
{"formula": "CrMnIr2", "space_group": "P4/mmm", "property": "electric field gradients and quadrupole couplings", "method": {"name": "r²SCAN", "program": "dft", "known_error": "These runs use the DFT code's usual PAW data, as the ground state did."}, "notes": ["The gradients are for atoms at rest. Vzz is the tensor's principal value of largest size. A coupling is the size of eQVzz/h, for the isotope's tabulated quadrupole moment Q (Stone, IAEA, INDC(NDS)-0833, 2021).", "Spin–orbit coupling is left out, which can move the gradients at and beside Ir. In our tests it moved some heavy elements' by next to nothing, and Bi's in Bi₂Se₃ by over half.", "The gradients are those of the magnetic state, whose order, uneven filling of the orbitals or slight distortion can give a site a gradient or an asymmetry that the structure's symmetry forbids. Where it makes a site's atoms differ, the largest is given. An NQR line leaves out the hyperfine field of that order, which would split it.", "The remaining notes are on the crystal's structure and ground state.", "r²SCAN can give a metal moments that are too large, or that the real one lacks, and can choose the wrong order."], "caution": "Some of these results are doubtful; see the notes after them.", "values": {"sites": {"Cr": {"Vzz_1e21_V_per_m2": -1.17, "asymmetry": 0.0, "isotope": "53Cr", "quadrupole_coupling_size_MHz": 4.24, "highest_NQR_line_MHz": 2.12}, "Mn": {"Vzz_1e21_V_per_m2": -0.4, "asymmetry": 0.0, "isotope": "55Mn", "quadrupole_coupling_size_MHz": 3.2, "highest_NQR_line_MHz": 0.961}, "Ir": {"Vzz_1e21_V_per_m2": 8.47, "asymmetry": 0.24, "Vzz_axis": "along c", "isotope": "191Ir", "quadrupole_coupling_size_MHz": 167, "highest_NQR_line_MHz": 84.4}}}, "structure": {"cell": {"a": 3.84, "c": 3.678}, "sites": [["Cr", "1a", 0, 0, 0], ["Mn", "1c", 0.5, 0.5, 0], ["Ir", "2e", 0, 0.5, 0.5]], "relaxed_in": "r²SCAN", "starting_structure": "a calculated one from the Alexandria database"}, "ground_state": {"method": "r²SCAN", "program": "dft", "energy_above_hull_meV_per_atom": 0, "magnetic_order": "ferrimagnetic"}, "notes_on_the_results": {"notes": ["By Löwdin's projections in the DFT code, Ir's d orbitals hold 7.98 electrons, and dxy + dx²−y² − (dxz + dyz)/2 − dz² is −0.09, with z along the axis of Vzz. These counts move charge from anions to cations, so they compare only between sites with like neighbours, and to about 0.03 electron. A positive imbalance makes Vzz more positive, but uneven p orbitals, which aren't counted, often outweigh it.", "The gradient at Ir is less sure than the known error says.", "At Cr and Mn, a coarser mesh of k-points may change the gradient by up to a quarter, or by 0.04 × 10²¹ V/m² where it is small."]}, "run_times": {"this_property": ["r²SCAN single point with electric field gradients (4 atoms, 18,522 k-points, spin-polarised): 74 s on 16 vCPUs (Intel Xeon).", "r²SCAN single point with electric field gradients on a coarser k-mesh as a check (4 atoms, 7,128 k-points, spin-polarised): 3.8 min on 4 vCPUs (Intel Xeon).", "r²SCAN single point (4 atoms, 3,744 k-points, spin-polarised): 81 s on 4 vCPUs (AMD EPYC).", "Together these used 40 vCPU-minutes."]}}